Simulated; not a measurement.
{"formula": "C22H28K2O14", "space_group": "P-1", "property": "band gap under pressure", "method": {"name": "r²SCAN+rVV10, from cells of slightly less and more volume with the shape and atoms relaxed, at 0 K", "program": "dft", "known_error": "In our tests of r²SCAN on nine mostly stiff crystals without moments, the gap's dE/d ln V was on average 1.0 eV from the measured one and its dE/dP 7 meV per GPa, though a soft crystal's error per GPa can be many times that."}, "notes": ["Its molecules, chains or layers are only weakly bound to one another, so the modulus, and any slope per GPa, is rough.", "The remaining notes are on the crystal's structure and ground state.", "The gap in r²SCAN+rVV10 is typically 20 to 30% too narrow, by our tests."], "structure": {"cell": {"a": 5.901, "b": 8.394, "c": 13.225, "alpha": 105.56, "beta": 98.17, "gamma": 93.51}, "sites": [["K", "2i", 0.2108, 0.0545, 0.4113], ["H", "2i", 0.0295, 0.3341, 0.1693], ["H", "2i", 0.0686, 0.4504, 0.3843], ["H", "2i", 0.2018, 0.2623, 0.6386], ["H", "2i", 0.2364, 0.4525, 0.5493], ["H", "2i", 0.2167, 0.1894, 0.0652], ["H", "2i", 0.2858, 0.8386, 0.2036], ["H", "2i", 0.2943, 0.1065, 0.6702], ["H", "2i", 0.3017, 0.3792, 0.3526], ["H", "2i", 0.308, 0.6706, 0.464], ["H", "2i", 0.3544, 0.5547, 0.2174], ["H", "2i", 0.326, 0.5528, 0.6681], ["H", "2i", 0.3432, 0.8154, 0.5692], ["H", "2i", 0.3577, 0.6114, 0.9037], ["H", "2i", 0.4256, 0.3321, 0.9215], ["C", "2i", -0.0023, 0.5447, 0.8419], ["C", "2i", 0.074, 0.2288, 0.8593], ["C", "2i", 0.1465, 0.7388, 0.1795], ["C", "2i", 0.1192, 0.0566, 0.8551], ["C", "2i", 0.1845, 0.5811, 0.1874], ["C", "2i", 0.216, 0.5141, 0.8826], ["C", "2i", 0.2541, 0.3571, 0.8924], ["C", "2i", 0.3238, 0.031, 0.9275], ["C", "2i", 0.3419, 0.1069, 0.0362], ["C", "2i", 0.4851, 0.9237, 0.8904], ["C", "2i", 0.484, 0.8457, 0.7737], ["O", "2i", -0.0075, 0.9366, 0.7959], ["O", "2i", 0.1839, 0.1409, 0.6208], ["O", "2i", 0.2036, 0.4701, 0.6219], ["O", "2i", 0.2238, 0.4293, 0.4126], ["O", "2i", 0.332, 0.791, 0.4921], ["O", "2i", 0.4329, 0.9309, 0.7105], ["O", "2i", 0.4597, 0.3006, 0.2518]], "relaxed_in": "r²SCAN+rVV10", "starting_structure": "a measured one from the Crystallography Open Database"}, "values": {"gap_slope_with_pressure_meV_per_GPa": -96.8, "gap_slope_with_log_volume_eV": 1.78, "least_direct_gap_slope_with_log_volume_eV": 1.39, "hydrostatic_bulk_modulus_GPa": 18.4}, "ground_state": {"method": "r²SCAN+rVV10", "program": "dft", "energy_above_hull_meV_per_atom": 125, "band_gap_eV": 2.96, "magnetic_order": "none"}, "notes_on_the_results": {"notes": ["With 2% less and more volume (steps of 0.02 in ln V), and the shape and atoms relaxed, the pressure changes by +0.38 and −0.35 GPa, which is a bulk modulus of 18.4 GPa. Each 1% of volume changes a by 0.82%, b by 0.08% and c by 0.20%, and the angles too.", "The r²SCAN+rVV10 gap changes by −38 meV when squeezed and by +33 meV when stretched, so dE/d ln V is 1.78 eV and dE/dP is −96.8 meV per GPa.", "The least direct gap changes by −30 meV when squeezed and by +26 meV when stretched, so its dE/d ln V is 1.39 eV and its dE/dP is −75.5 meV per GPa.", "The remaining notes are on the crystal's structure and ground state.", "Its volume ends 6% smaller than in the measured structure from which it began. The calculation leaves out thermal and zero-point expansion."]}, "run_times": {"this_property": ["r²SCAN+rVV10 relaxation in a fixed cell, 11 runs (66 atoms, 80 k-points): from 31 s (1 step) to 2.4 min (9 steps) on 16 vCPUs (AMD EPYC), summing to 16 min.", "r²SCAN+rVV10 single point with band energies, 3 runs (66 atoms, bands at 44 k-points): from 19 s to 20 s (both of those: 24 k-points) on 16 vCPUs (AMD EPYC), summing to 58 s.", "Together these used 4.5 vCPU-hours."]}}